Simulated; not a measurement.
{"material": "amorphous Al₆₀Y₄₀ oxide", "nominal_atomic_percent": {"Al": 24.0, "O": 60.0, "Y": 16.0}, "how_its_cells_were_made": "The learned potential PET-MAD-S 1.6 cooled 6 melts of about 100 atoms (starting temperature 3200 to 4100 K) at 70 to 89 K/ps, with its pressure corrected to DFT's, to 45% of their starting temperature, and then to 300 K in a few ps. VASP, in r²SCAN+rVV10 without spin, then relaxed each glass's atoms and volume at 0 K. Springs kept the hot anions from pairing. So fast a quench leaves more disorder than a real glass has, and the composition may really crystallise or unmix.", "cell": "Number 3 of 6. One cell's values scatter about the glass's.", "atoms_in_the_cell": {"Al": 24, "O": 60, "Y": 16}, "structure": {"method": "A learned potential's quench, last relaxed in r²SCAN+rVV10 by our DFT code.", "cubic_cell_side_angstrom": 10.664, "positions_angstrom": {"Al": [[1.09, 2.55, 6.28], [2.07, 5.28, 6.66], [1.7, 7.21, 9.15], [0.21, 6.94, 4.98], [5.4, 5.26, 6.79], [8.43, 6.92, 2.43], [2.63, 1.44, 4.42], [7.5, 1.72, 3.94], [1.98, 9.31, 3.63], [3.2, 0.91, 1.59], [9.82, 9.45, 3.53], [6.24, 4.68, 3.13], [3.51, 4.23, 1.94], [9.56, 8.02, 7.38], [7.14, 9.21, 8.11], [0.21, 5.21, 2.4], [8.73, 3.72, 9.17], [4.74, 7.47, 8.05], [1.16, 4.61, 9.72], [8.31, 3.59, 1.07], [8.72, 10.65, 10.34], [0.61, 9.94, 0.55], [5.56, 2.66, 5.57], [3.28, 1.08, 7.13]], "O": [[0.66, 4.28, 6.38], [8.2, 7.84, 8.45], [4.71, 7.82, 0.57], [1.71, 6.85, 5.88], [8.17, 3.28, 7.6], [10.22, 0.86, 0.1], [5.15, 2.26, 9.87], [0.42, 9.9, 2.35], [9.4, 6.92, 6.01], [2.06, 0.43, 0.38], [2.66, 0.26, 3.15], [4.15, 1.69, 5.23], [8.24, 5.09, 10.21], [10.59, 1.72, 7.27], [2.36, 0.05, 8.34], [6.64, 4.21, 1.46], [5.6, 8.3, 3.93], [3.73, 5.14, 6.06], [2.17, 5.46, 8.45], [2.57, 7.84, 2.95], [10.44, 3.75, 9.23], [2.54, 2.66, 7.5], [7.2, 9.36, 6.35], [6.28, 3.21, 4.07], [4.59, 10.66, 1.06], [3.08, 7.98, 8.3], [3.78, 2.5, 2.06], [0.46, 8.67, 4.51], [9.17, 0.29, 4.11], [0.23, 7.52, 8.34], [5.22, 7.21, 6.4], [8.09, 2.18, 2.26], [1.84, 8.57, 10.52], [1.26, 2.52, 4.37], [7.48, 7.39, 1.03], [3.16, 9.18, 5.11], [5.19, 5.8, 8.57], [7.98, 0.05, 8.63], [10.46, 5.54, 4.06], [6.85, 1.41, 5.77], [4.88, 0.45, 7.45], [2.14, 3.28, 10.24], [9.98, 6.59, 1.73], [7.51, 5.85, 3.45], [4.57, 5.27, 3.06], [9.96, 3.84, 1.73], [8.5, 8.35, 3.44], [9.74, 9.17, 10.6], [7.28, 10.55, 0.62], [1.01, 6.16, 10.49], [4.05, 5.03, 0.41], [5.37, 3.44, 7.14], [6.95, 5.33, 5.99], [6.29, 0.45, 3.33], [8.98, 2.65, 4.68], [5.61, 8.76, 8.81], [10.13, 9.56, 6.84], [1.96, 0.7, 5.9], [1.95, 5.01, 2.2], [7.96, 2.53, 10.27]], "Y": [[9.03, 4.45, 5.82], [3.9, 3.81, 9.08], [3.73, 9.75, 9.83], [6.54, 1.83, 8.31], [9.46, 7.06, 10.28], [10.24, 1.95, 2.95], [6.12, 1.7, 1.18], [7.21, 7.39, 5.21], [6.06, 6.01, 0.06], [1.65, 9.24, 6.76], [5.4, 10.22, 5.21], [2.81, 6.91, 1.13], [0.97, 1.69, 9.28], [6.13, 9.13, 1.87], [3.81, 7.0, 4.6], [8.98, 0.67, 6.37]]}}, "density": {"method": "The volume that VASP's r²SCAN+rVV10 gave after the learned potential's quench.", "known_error": "It was 4% from the measured density (root mean square) in 45 oxide glasses and dense films.", "g_per_cm3": 4.15}, "thermal_conductivity": {"method": "Calculated by the harmonic theory of Allen and Feldman, in r²SCAN+rVV10 without spin, by our plane-wave PAW DFT code. That relaxed the cell's atoms again at its volume, to 0.003 eV/Å, and found its force constants by perturbation theory, at 500 eV and Γ. They were interpolated to 4×4×4 wavevectors, with the long-ranged forces of the Born charges. A mode's diffusivity sums its couplings to the others by the heat flux, and we gave that sum's delta function a Gaussian's standard deviation of 1.3 meV, which is four spacings of the lower half of the modes. The modes have Bose–Einstein statistics, and the structure is frozen at every temperature. Anharmonicity, the long free paths of sound waves, any electrons' heat and a film's interfaces are left out.", "known_error": "It usually reads low, and it failed its check on films. For about 55 bulk oxide glasses at room temperature, it gave a median 0.8 of the measured value, and 0.65 to 1.1 for eight in ten. About a quarter of those were measured as diffusivities, which we multiplied by our own heat capacities. For 19 oxide and nitride films the median was 0.8 too, but that range was 0.5 to 1.6, and it predicted the changes between one laboratory's films no better than assuming none. In–Zn and In–Ga–Zn oxides read 0.45 to 0.75, and no oxide of Hf or Zr could be checked. Other temperatures are nearly unchecked, and the cold values can be much lower still, as Si₃N₄'s was at 100 K.", "at_300_k_w_per_m_k": 1.04, "along_x_y_and_z_at_300_k_w_per_m_k": [1.11, 1.01, 0.985], "by_temperature_w_per_m_k": {"100 K": 0.474, "150 K": 0.688, "200 K": 0.844, "250 K": 0.956, "300 K": 1.04, "400 K": 1.14, "500 K": 1.19, "600 K": 1.23}}, "dielectric_response": {"method": "Perturbation theory in r²SCAN+rVV10 by our DFT code, on a shifted 2×2×2 mesh, with the ions' part from the harmonic modes at Γ. One soft mode can dominate that part in a cell.", "known_error": "These weren't themselves checked against measurements. In 356 oxide cells both constants were a median 2% above those of a method in VASP, whose static constant erred by about 25% against measured oxides. That one was 1.6 to 1.8 times too high for five of nine films with much La or Zr, and only 0.4 to 0.6 of the four highest measured constants, those of Nb₂O₅, SrTa₂O₆, LaLuO₃ and a bismuth borate.", "electronic_dielectric_constant": 3.31, "static_dielectric_constant": 12.6, "mean_born_charges_e": {"Al": 2.72, "O": -2.06, "Y": 3.64}}, "run_times": ["r²SCAN+rVV10 relaxation, perturbation theory with a field and Allen–Feldman sums in our DFT code (100 atoms): 400 s on 16 vCPUs (AMD EPYC)."]}